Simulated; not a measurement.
{"formula": "La2Ni4P3", "space_group": "I-4m2", "property": "relaxed structure and formation energy", "method": {"name": "r²SCAN", "program": "dft", "known_error": "On compounds other than oxides and halides in our tests, it missed measured formation enthalpies by 0.06 eV per atom and volumes by 1.6% on average. Its competing phases and elements may have used any of our builds. Put on one zero, their energies agreed within 0.13 meV per atom in nine of ten, but about one magnetic run in fifty ended in another state."}, "notes": ["A learned potential took the relaxation's first steps, and DFT finished it. No distortion of lower symmetry was looked for, except any that an order of spins or orbitals brings, so the crystal may be unstable against one.", "The hull is built from a list of measured and predicted phases of these elements, in the same method. Most of those were relaxed by a learned potential and then loosely by DFT, which in a few left the potential's cell as it was.", "In our tests the cohesive energies of 22 transition metals missed by 0.4 eV per atom on average, and a compound carries its elements' errors in proportion.", "The states at the Fermi level are averaged over about 0.1 eV.", "A label such as Ni1 counts that element's sites, in the structure's order.", "The formation energy is relative to double hcp La, ferromagnetic fcc Ni and black P (measured enthalpies usually start from red P or else from white P, which lies higher).", "Our list of phases has no other structure of this formula, so none was compared."], "values": {"formation_energy_eV_per_atom": -1.009, "energy_above_hull_meV_per_atom": 61, "cohesive_energy_eV_per_atom": 5.08, "band_gap_eV": 0.0, "states_at_fermi_level_per_eV_per_atom": 0.28, "unenhanced_sommerfeld_coefficient_mJ_per_K2_per_mol_of_atoms": 0.66, "density_g_per_cm3": 6.84, "volume_Å3_per_atom": 16.33, "magnetic_order": "none", "dimensions_of_bonding": 3, "is_polar": false, "nearest_neighbours_Å": {"Ni–P": 2.23, "La–P": 2.99}, "neighbours": {"La": "6 P (2 at 2.99 and 4 at 3.02 Å), 9 Ni at 3.07 to 3.25 Å and 4 La at 3.98 Å [LaP₆ trigonal prism]", "Ni1": "3 P (2 at 2.23 and 1 at 2.32 Å) and 5 La (4 at 3.07 and 1 at 3.25 Å) [NiP₃ trigonal plane]", "Ni2": "4 P (2 at 2.37 and 2 at 2.38 Å), 4 Ni at 2.81 Å and 4 La (2 at 3.11 and 2 at 3.13 Å)", "P1": "4 Ni at 2.23 Å and 4 La at 2.99 Å [PNi₄La₄ triangular dodecahedron]", "P2": "5 Ni (1 at 2.32, 2 at 2.37 and 2 at 2.38 Å), 1 P at 2.60 Å and 4 La at 3.02 Å"}, "lowest_mixture_of_other_formulas": [{"formula": "LaNi5P3", "space_group": "Cmcm", "share_of_atoms": 0.5, "formation_energy_eV_per_atom": -0.864, "structure_is_from": "the Materials Project"}, {"formula": "LaNiP", "space_group": "P6_3/mmc", "share_of_atoms": 0.5, "formation_energy_eV_per_atom": -1.277}], "energy_above_that_mixture_meV_per_atom": 61}, "structure": {"cell": {"a": 3.981, "c": 18.55}, "sites": [["La", "4e", 0, 0, 0.1295], ["Ni", "4e", 0, 0, 0.3046], ["Ni", "4f", 0, 0.5, 0.5005], ["P", "2c", 0, 0.5, 0.25], ["P", "4e", 0, 0, 0.4299]], "relaxed_in": "r²SCAN", "before_relaxation": {"source": "a guess, made by putting other elements into a known structure and scaling its cell", "space_group": "I-4m2", "cell": {"a": 3.957, "c": 18.28}, "sites": [["La", "4e", 0, 0, 0.1292], ["Ni", "4e", 0, 0, 0.3049], ["Ni", "4f", 0, 0.5, 0.5001], ["P", "2c", 0, 0.5, 0.25], ["P", "4e", 0, 0, 0.4269]]}}, "notes_on_the_results": {"notes": ["Through its 6 P, La shares faces with 2 La, edges with 2 La and 9 Ni, and corners with 8 La (La–P–La 124 to 137°) and 10 Ni. Through its 3 P, Ni1 shares edges with 5 La, and corners with 2 La and 10 Ni (Ni–P–Ni 102 to 126°). Through its 4 P, Ni2 shares edges with 4 La and 6 Ni, and corners with 8 La and 4 Ni (Ni–P–Ni 123°).", "No lower state came from starting with parallel spins."]}, "run_times": {"relaxation_and_ground_state": ["The learned potential PET-OMat, first guess at the structure, which DFT may not use (9 atoms): 18 s on 4 vCPUs (AMD EPYC).", "r²SCAN single point, 5 runs (9 atoms): from 9 s (64 k-points, spin-polarised) to 21 s (675 k-points) on 4 vCPUs (AMD EPYC), summing to 70 s.", "r²SCAN relaxation (9 atoms, 256 k-points, 6 steps): 21 s on 4 vCPUs (AMD EPYC).", "r²SCAN single point with band energies (9 atoms, 400 k-points, bands at 157 k-points): 14 s on 16 vCPUs (AMD EPYC).", "Together these used 11 vCPU-minutes."]}}